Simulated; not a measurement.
{"series": "Ions by the loss of Et from MEt2Cl2, in the gas", "what_changes": "the central atom, M", "about": "These values are gathered from the members' own records, and the series may have further members that aren't given here. A pair of members is compared in the methods that have both. The methods disagree on it if two put it in opposite orders, each by more than any stated margin, and it's otherwise too close to tell if one is within that margin. Signs are counted likewise. A percentage is null where the mean size is within the margin. Agreement between methods doesn't show that they're right.", "quantities": [{"quantity": "the threshold at 0 K of dissociative attachment, with the electron on what is lost, in eV", "methods_and_checks": ["A threshold is the least energy that an electron has to bring for the parts at rest, with no barrier or resonance calculated, and a negative one means that the step gives out energy. Single points in PySCF, in a triple-zeta basis with diffuse functions (quadruple zeta for CCSD(T)), on ωB97X-D3(BJ) structures, with a shared spin–orbit shift and, unless the value is vertical, zero-point energy. A member may never have been made. Each ion has the lowest form that any start reached. Other isomers weren't searched for, and may lie lower. Thresholds of attachment aren't checked against measurements."], "members": [{"member": "e⁻ + SiEt2Cl2 → SiEtCl2 + C2H5⁻", "ωB97M-V": 4.12, "PBE0-D3(BJ)": 4.02, "r²SCAN-D4": 3.89, "B2GP-PLYP-D3(BJ)": 4.07, "CCSD(T)": 4.07}, {"member": "e⁻ + GeEt2Cl2 → GeEtCl2 + C2H5⁻", "ωB97M-V": 3.45, "PBE0-D3(BJ)": 3.48, "r²SCAN-D4": 3.33, "B2GP-PLYP-D3(BJ)": 3.55, "CCSD(T)": 3.54}, {"member": "e⁻ + SnEt2Cl2 → SnEtCl2 + C2H5⁻", "ωB97M-V": 2.95, "PBE0-D3(BJ)": 2.95, "r²SCAN-D4": 2.79, "B2GP-PLYP-D3(BJ)": 3.0, "CCSD(T)": 3.01}], "agreement": {"margin": 0.05, "all methods": {"on_each_member's_sign": {"agree": 3, "disagree": 0}, "on_each_pair's_order": {"agree": 3, "disagree": 0}}, "PBE0-D3(BJ) against ωB97M-V": {"on_each_member's_sign": {"agree": 3, "disagree": 0}, "on_each_pair's_order": {"agree": 3, "disagree": 0}, "mean_difference": -0.0233, "mean_absolute_difference_as_percent_of_the_mean_size": 1.2, "mean_absolute_difference_in_changes_between_members_as_percent_of_their_mean_size": 11.1}, "r²SCAN-D4 against ωB97M-V": {"on_each_member's_sign": {"agree": 3, "disagree": 0}, "on_each_pair's_order": {"agree": 3, "disagree": 0}, "mean_difference": -0.17, "mean_absolute_difference_as_percent_of_the_mean_size": 4.8, "mean_absolute_difference_in_changes_between_members_as_percent_of_their_mean_size": 9.4}, "B2GP-PLYP-D3(BJ) against ωB97M-V": {"on_each_member's_sign": {"agree": 3, "disagree": 0}, "on_each_pair's_order": {"agree": 3, "disagree": 0}, "mean_difference": 0.0333, "mean_absolute_difference_as_percent_of_the_mean_size": 1.9, "mean_absolute_difference_in_changes_between_members_as_percent_of_their_mean_size": 12.8}, "CCSD(T) against ωB97M-V": {"on_each_member's_sign": {"agree": 3, "disagree": 0}, "on_each_pair's_order": {"agree": 3, "disagree": 0}, "mean_difference": 0.0333, "mean_absolute_difference_as_percent_of_the_mean_size": 1.9, "mean_absolute_difference_in_changes_between_members_as_percent_of_their_mean_size": 12.0}}}, {"quantity": "the threshold at 0 K of dissociative ionisation, in eV", "methods_and_checks": ["A threshold is the least energy that an electron has to bring for the parts at rest, with no barrier or resonance calculated, and a negative one means that the step gives out energy. Single points in PySCF, in a triple-zeta basis with diffuse functions (quadruple zeta for CCSD(T)), on ωB97X-D3(BJ) structures, with a shared spin–orbit shift and, unless the value is vertical, zero-point energy. A member may never have been made. Each ion has the lowest form that any start reached. Other isomers weren't searched for, and may lie lower. The check that follows covers only the members that are marked as within it. On 16 measured thresholds of dissociative ionisation (of halomethanes, three hydrides and three carbonyls), ωB97M-V is off by a mean of 0.25 eV (2.1%), which passes the limit of 3% that was set beforehand, as do its trends."], "members": [{"member": "e⁻ + SiEt2Cl2 → SiEtCl2⁺ + C2H5 + 2 e⁻", "ωB97M-V": 10.9, "PBE0-D3(BJ)": 10.84, "r²SCAN-D4": 10.69, "B2GP-PLYP-D3(BJ)": 10.85, "CCSD(T)": 11.0}, {"member": "e⁻ + GeEt2Cl2 → GeEtCl2⁺ + C2H5 + 2 e⁻", "ωB97M-V": 10.73, "PBE0-D3(BJ)": 10.62, "r²SCAN-D4": 10.49, "B2GP-PLYP-D3(BJ)": 10.71, "CCSD(T)": 10.84}, {"member": "e⁻ + SnEt2Cl2 → SnEtCl2⁺ + C2H5 + 2 e⁻", "ωB97M-V": 10.37, "PBE0-D3(BJ)": 10.22, "r²SCAN-D4": 10.09, "B2GP-PLYP-D3(BJ)": 10.31, "CCSD(T)": 10.45}], "agreement": {"margin": 0.05, "all methods": {"on_each_member's_sign": {"agree": 3, "disagree": 0}, "on_each_pair's_order": {"agree": 3, "disagree": 0}}, "PBE0-D3(BJ) against ωB97M-V": {"on_each_member's_sign": {"agree": 3, "disagree": 0}, "on_each_pair's_order": {"agree": 3, "disagree": 0}, "mean_difference": -0.107, "mean_absolute_difference_as_percent_of_the_mean_size": 1.0, "mean_absolute_difference_in_changes_between_members_as_percent_of_their_mean_size": 17.0}, "r²SCAN-D4 against ωB97M-V": {"on_each_member's_sign": {"agree": 3, "disagree": 0}, "on_each_pair's_order": {"agree": 3, "disagree": 0}, "mean_difference": -0.243, "mean_absolute_difference_as_percent_of_the_mean_size": 2.3, "mean_absolute_difference_in_changes_between_members_as_percent_of_their_mean_size": 13.2}, "B2GP-PLYP-D3(BJ) against ωB97M-V": {"on_each_member's_sign": {"agree": 3, "disagree": 0}, "on_each_pair's_order": {"agree": 3, "disagree": 0}, "mean_difference": -0.0433, "mean_absolute_difference_as_percent_of_the_mean_size": 0.4, "mean_absolute_difference_in_changes_between_members_as_percent_of_their_mean_size": 7.5}, "CCSD(T) against ωB97M-V": {"on_each_member's_sign": {"agree": 3, "disagree": 0}, "on_each_pair's_order": {"agree": 3, "disagree": 0}, "mean_difference": 0.0967, "mean_absolute_difference_as_percent_of_the_mean_size": 0.9, "mean_absolute_difference_in_changes_between_members_as_percent_of_their_mean_size": 5.7}}}, {"quantity": "the threshold at 0 K of dissociative attachment, with the electron on what remains, in eV", "methods_and_checks": ["A threshold is the least energy that an electron has to bring for the parts at rest, with no barrier or resonance calculated, and a negative one means that the step gives out energy. Single points in PySCF, in a triple-zeta basis with diffuse functions (quadruple zeta for CCSD(T)), on ωB97X-D3(BJ) structures, with a shared spin–orbit shift and, unless the value is vertical, zero-point energy. A member may never have been made. Each ion has the lowest form that any start reached. Other isomers weren't searched for, and may lie lower. Thresholds of attachment aren't checked against measurements."], "members": [{"member": "e⁻ + SiEt2Cl2 → SiEtCl2⁻ + C2H5", "ωB97M-V": 1.58, "PBE0-D3(BJ)": 1.58, "r²SCAN-D4": 1.47, "B2GP-PLYP-D3(BJ)": 1.62, "CCSD(T)": 1.62}, {"member": "e⁻ + GeEt2Cl2 → GeEtCl2⁻ + C2H5", "ωB97M-V": 0.33, "PBE0-D3(BJ)": 0.36, "r²SCAN-D4": 0.19, "B2GP-PLYP-D3(BJ)": 0.41, "CCSD(T)": 0.44}, {"member": "e⁻ + SnEt2Cl2 → SnEtCl2⁻ + C2H5", "ωB97M-V": -0.37, "PBE0-D3(BJ)": -0.38, "r²SCAN-D4": -0.57, "B2GP-PLYP-D3(BJ)": -0.4, "CCSD(T)": -0.33}], "agreement": {"margin": 0.05, "all methods": {"on_each_member's_sign": {"agree": 3, "disagree": 0}, "on_each_pair's_order": {"agree": 3, "disagree": 0}}, "PBE0-D3(BJ) against ωB97M-V": {"on_each_member's_sign": {"agree": 3, "disagree": 0}, "on_each_pair's_order": {"agree": 3, "disagree": 0}, "mean_difference": 0.00667, "mean_absolute_difference_as_percent_of_the_mean_size": 1.8, "mean_absolute_difference_in_changes_between_members_as_percent_of_their_mean_size": 2.1}, "r²SCAN-D4 against ωB97M-V": {"on_each_member's_sign": {"agree": 3, "disagree": 0}, "on_each_pair's_order": {"agree": 3, "disagree": 0}, "mean_difference": -0.15, "mean_absolute_difference_as_percent_of_the_mean_size": 19.7, "mean_absolute_difference_in_changes_between_members_as_percent_of_their_mean_size": 4.6}, "B2GP-PLYP-D3(BJ) against ωB97M-V": {"on_each_member's_sign": {"agree": 3, "disagree": 0}, "on_each_pair's_order": {"agree": 3, "disagree": 0}, "mean_difference": 0.03, "mean_absolute_difference_as_percent_of_the_mean_size": 6.6, "mean_absolute_difference_in_changes_between_members_as_percent_of_their_mean_size": 5.6}, "CCSD(T) against ωB97M-V": {"on_each_member's_sign": {"agree": 3, "disagree": 0}, "on_each_pair's_order": {"agree": 3, "disagree": 0}, "mean_difference": 0.0633, "mean_absolute_difference_as_percent_of_the_mean_size": 8.3, "mean_absolute_difference_in_changes_between_members_as_percent_of_their_mean_size": 3.6}}}]}